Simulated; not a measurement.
{"formula": "BaIn2SnBr6", "space_group": "R3", "property": "orbital make-up of the electronic states", "method": {"name": "r²SCAN+rVV10, with Löwdin's projections of the states", "program": "our DFT code", "known_error": "In our tests on 61 crystals, our DFT code and VASP agreed within 0.05 eV on a centre and 1 point on a share nine times in ten, but another choice of orbitals often changes a share by 10 to 60% of itself, and typically moves a centre by 0.1 eV, or by 0.3 for an early metal's d and 0.7 for a metal's p."}, "notes": ["Our DFT code projects the states on free atoms' orbitals, made orthogonal by Löwdin's method, and our own script averages over energy, so counts and shares are approximate.", "A shell's centre is the mean energy of the middle 80% of its filled states, over all its element's atoms, and its marks are the means around their 10% and 90% points. Its count includes its share of the bonds, so a formally empty shell has one too.", "Energies are from the valence-band top, and states are counted down to −17 eV. A shell may have gaps between its marks, so its centre is a mean and needn't be a level. Weight in a distant band can pull a mark far out, and the centre too.", "The shares of the highest filled and the lowest empty state are means over any states that are degenerate with them. Those within 0.3 eV can differ, since a flatter band nearby can outweigh that state.", "The rest of the states lies in shells that aren't named, such as most elements' outer s, or in no orbital, as between the atoms. Most metals' empty p shells aren't projected on, so their neighbours' counts and shares take in part of that weight.", "The empty d shell of Ba is projected on for the shares, and not for the counts.", "The d shell of Ba is wide enough to take in part of the neighbours' states, so its weight in the filled states can be too high.", "These states are calculated without spin–orbit coupling, which would split Ba 5p, Br 4p, In 5p and Sn 5p.", "The remaining notes are on the crystal's structure and ground state.", "The gap of a halide in r²SCAN+rVV10 is typically 25 to 35% too narrow, by our tests."], "caution": "The crystal's structure or ground state is in some doubt; see the notes after the results.", "values": {"filled_shells": {"Ba 5p": {"electrons_per_atom": 6.0, "centre_eV": -12.4, "lower_mark_eV": -12.9, "upper_mark_eV": -12.4}, "In 5s": {"electrons_per_atom": 1.9, "centre_eV": -2.35, "lower_mark_eV": -4.6, "upper_mark_eV": -0.2}, "In 5p": {"electrons_per_atom": 1.0, "centre_eV": null, "lower_mark_eV": null, "upper_mark_eV": -0.8}, "Sn 5s": {"electrons_per_atom": 1.9, "centre_eV": -5.24, "lower_mark_eV": -7.1, "upper_mark_eV": -0.7}, "Sn 5p": {"electrons_per_atom": 1.4, "centre_eV": null, "lower_mark_eV": null, "upper_mark_eV": -1.8}, "Br 4p": {"electrons_per_atom": 5.5, "centre_eV": -2.27, "lower_mark_eV": -3.9, "upper_mark_eV": -0.9}}, "shares_within_0.3_eV_of_the_valence_band_top_percent": {"Br 4p": 49, "In 5s": 38, "In 5p": 5, "Sn 5s": 4, "Ba 5d": 2, "Sn 5p": 1, "the rest": 2}, "shares_within_0.3_eV_of_the_conduction_band_bottom_percent": {"Sn 5p": 39, "In 5p": 29, "Br 4p": 11, "Ba 5d": 7, "In 5s": 3, "Sn 5s": 2, "the rest": 8}, "shares_of_the_highest_filled_state_percent": {"Br 4p": 51, "In 5s": 40, "In 5p": 5, "Ba 5d": 1, "Sn 5s": 1, "the rest": 1}, "shares_of_the_lowest_empty_state_percent": {"Sn 5p": 40, "In 5p": 32, "Br 4p": 8, "In 5s": 7, "Ba 5d": 4, "Sn 5s": 3, "the rest": 6}}, "structure": {"cell": {"a": 8.556, "c": 16.397}, "sites": [["Ba", "3a", 0, 0, 0], ["In", "3a", 0, 0, 0.2652], ["In", "3a", 0, 0, 0.7659], ["Sn", "3a", 0, 0, 0.5161], ["Br", "9b", 0.0529, 0.4053, 0.8032], ["Br", "9b", 0.0169, 0.7574, 0.6318]], "relaxed_in": "r²SCAN+rVV10", "starting_structure": "a calculated one from the Alexandria database"}, "ground_state": {"method": "r²SCAN+rVV10", "program": "our DFT code", "energy_above_hull_meV_per_atom": 91, "magnetic_order": "none"}, "notes_on_the_results": {"notes": ["Part of In 5p lies far down, among the s bands, which pull its lower mark down to −14.6 eV, and can pull its centre too, which comes out at −4.26 eV, so neither is given as a value.", "Part of Sn 5p lies far down, among the s bands, which pull its lower mark down to −13.8 eV, and can pull its centre too, which comes out at −4.16 eV, so neither is given as a value.", "The highest energy at which Ba 5p holds most of the states is −12.35 eV, and the next band begins 5.65 eV above that.", "The remaining notes are on the crystal's structure and ground state.", "The crystal's relaxation moved far from the starting structure."]}, "run_times": {"this_property": ["Our DFT code, r²SCAN+rVV10 single point with density of states, 2 runs (10 atoms, 4×4×4 k-mesh, 8×8×8 k-mesh for the density of states): 43 to 46 s each on 16 vCPUs (Intel Xeon).", "Of these, the runs added for the analysis of the shells (methods run: r²SCAN+rVV10) used 12 vCPU-minutes.", "Of these, the runs added for the analysis of the band edges (methods run: r²SCAN+rVV10) used 11 vCPU-minutes.", "A calculation may also rest on runs that weren't added for it."]}}